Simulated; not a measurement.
{"formula": "Sr2Cu6P5", "space_group": "I4/mmm", "property": "surface energy and work function", "of": {"face": "(0 0 1)", "terminations": ["half a plane of Sr, with P at 1.22 Å beneath it as cut", "half a plane of Sr, with P at 1.11 Å beneath it as cut"]}, "method": {"name": "r²SCAN on a slab", "program": "dft", "known_error": "In our r²SCAN tests, work functions were 0.2 eV too low on average and up to 0.7 (37 faces of 16 crystals), and five elements' mean surface energies within 21% of measurement; compounds' are untested."}, "notes": ["The surface stress is rough: in our test on one face of a metal, it went from 0.8 to 1.9 N/m with the mesh and the thickness.", "The cut leaves half of one plane on each side, and a face that ends in a whole plane can have very different values.", "The cut breaks 23.9 Sr–P (3.10 to 3.14 Å) and 6.0 P–P (2.33 Å) bonds per nm², for the two new faces together.", "The slab's two sides differ, so its energy and stress are their means, and any pair of numbers is in the order of the terminations.", "The slab is bare and stoichiometric. A learned potential (PET-OMat) chose its cut and starting positions, from which r²SCAN relaxed it, with its middle held. A reconstruction may have been missed, and no other thickness was tried."], "values": {"mean_surface_energy_J_per_m2": 0.84, "work_function_eV": [2.0, 2.2], "mean_tensile_surface_stress_averaged_over_directions_N_per_m": 2.6, "outer_atoms_move_out_from_slab_middle_A": [{"Sr": -0.2}, {"Sr": -0.05}]}, "structure": {"cell": {"a": 4.092, "c": 24.53}, "sites": [["Sr", "4e", 0, 0, 0.1487], ["Cu", "4d", 0, 0.5, 0.25], ["Cu", "8g", 0, 0.5, 0.0519], ["P", "2a", 0, 0, 0], ["P", "4e", 0, 0, 0.3015], ["P", "4e", 0, 0, 0.3964]], "relaxed_in": "r²SCAN", "starting_structure": "a measured one from the Crystallography Open Database", "slab": {"atoms": 26, "thickness_A": 12.3, "surface_cell": {"a": 5.79, "b": 5.79, "gamma": 90.0}}}, "ground_state": {"method": "r²SCAN", "program": "dft", "energy_above_hull_meV_per_atom": 13, "magnetic_order": "none"}, "run_times": {"this_property": ["The learned potential PET-OMat, first guess at the structure, which DFT may not use (13 atoms): 13 s on 4 vCPUs (AMD EPYC).", "The learned potential PET-OMat, screening and relaxations of candidate slabs, 4 runs: from 37 s (at most 112 atoms, 1 face) to 7.7 min (at most 112 atoms, 13 faces) on 16 vCPUs, summing to 14 min.", "r²SCAN relaxation in a fixed cell (52 atoms, 18 k-points, cell with vacuum, 6 steps): 94 s on 16 vCPUs (AMD EPYC).", "r²SCAN single point (52 atoms, 42 k-points, cell with vacuum): 2.0 min on 16 vCPUs (Intel Xeon).", "r²SCAN single point (13 atoms, 1,050 k-points): 5 s on one H100 GPU.", "r²SCAN relaxation in a fixed cell, 2 runs (cell with vacuum, 5 steps): 44 s (26 atoms, 49 k-points) and 47 s (39 atoms, 27 k-points) on 16 vCPUs (AMD EPYC).", "r²SCAN single point, 4 runs: from 46 s (26 atoms, 100 k-points, cell with vacuum) to 95 s (39 atoms, 70 k-points, cell with vacuum) on 16 vCPUs (AMD EPYC), summing to 4.3 min.", "Together these used 6.1 vCPU-hours and 5 s of an H100.", "These runs were for 3 cuts of its faces together."]}}